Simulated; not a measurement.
{"formula": "Y2O2S", "space_group": "P-3m1", "property": "point defect", "of": {"defect": "interstitial Y"}, "method": {"name": "HSE06 supercell at one k-point, with the atoms held where r²SCAN left them after a search in PBEsol, and corrected for its size", "program": "VASP 6.6.1, with our DFT code for the band gap and the permittivities, and pydefect 0.10.1 for the correction"}, "notes": ["Charges from +3 to −3 were calculated, in a supercell of 60 atoms whose images lie 10.1 Å apart. There, at one mean-value k-point, away from Γ, VASP relaxed 19 defect structures with PBEsol, and then, with r²SCAN, the best at each charge that the defect held. A relaxation stops, often at its first step in the second functional, once it is predicted to gain under 4 meV more in the first or 8 meV in the second, and that gain is counted. One that runs out of steps may have up to 50 meV left. The size correction (after Kumagai and Oba) uses a static permittivity of 13.1 to 13.6 by axis.", "Each charge's spin was chosen at a k-point that splits degenerate levels, and in PBEsol unless another came close there, so a higher one may be the true one. Only its likeliest places were calculated, so a lower one may have been missed. Only the nearest neighbours are listed, so longer bonds may be left out.", "The remaining notes are on the crystal's structure and ground state.", "The gap in r²SCAN is typically 20 to 30% too narrow, by our tests."], "caution": "Some of these results are doubtful; see the notes after them.", "values": {"host_band_gap_eV": 4.14, "stable_charges": [3, 2, 1, 0, -1, -2], "transition_levels": [{"charges": "+3/+2", "above_valence_band_eV": 2.49, "below_conduction_band_eV": 1.65}, {"charges": "+2/+1", "above_valence_band_eV": 2.81, "below_conduction_band_eV": 1.33}, {"charges": "+1/0", "above_valence_band_eV": 3.83, "below_conduction_band_eV": 0.31}, {"charges": "0/-1", "above_valence_band_eV": 4.13, "below_conduction_band_eV": 0.01}, {"charges": "-1/-2", "above_valence_band_eV": 4.14, "below_conduction_band_eV": 0.0}]}, "structure": {"cell": {"a": 3.792, "c": 6.6}, "sites": [["Y", "2d", "1/3", "2/3", 0.2831], ["O", "2d", "1/3", "2/3", 0.6292], ["S", "1a", 0, 0, 0]], "relaxed_in": "r²SCAN", "starting_structure": "a calculated one from the Materials Project"}, "ground_state": {"method": "r²SCAN", "program": "our DFT code", "energy_above_hull_meV_per_atom": 0, "magnetic_order": "none"}, "notes_on_the_results": {"notes": ["VASP then ran HSE06 on seven of the defect's structures and on the perfect cell, with the atoms held. Those are the states that were stable in r²SCAN or might become so, and the hybrid hasn't tested any other charge. The valence-band top is the perfect cell's highest level, moved by r²SCAN's step from its k-point to the true top, and the gap of 4.1 eV is HSE06's by our DFT code.", "As the Fermi level rises through the gap, the defect's charge goes from +3 to +2, then +1, then 0, then −1, then −2. (+3/+2) lies 2.49 eV above the valence-band top and 1.65 eV below the conduction-band bottom. (+2/+1) lies 2.81 eV above the valence-band top and 1.33 eV below the conduction-band bottom. (+1/0) lies 3.83 eV above the valence-band top and 0.31 eV below the conduction-band bottom. (0/−1) lies 4.13 eV above the valence-band top and 0.01 eV below the conduction-band bottom. (−1/−2) lies 4.14 eV above the valence-band top and 0.00 eV below the conduction-band bottom.", "Counting from the valence-band top, the study from r²SCAN's energies, in the same gap, has (+3/+2) at 2.44 eV; (+2/+1) at 2.71 eV; (+1/0) at 3.71 eV; (0/−1) at 3.99 eV.", "At a charge of +3, it has 6 O at 2.27 Å. At a charge of +2, with one unpaired electron and 46% of the atoms' spin on one Y, it has 6 O at 2.31 Å. At a charge of +1, with two unpaired electrons and 44% of the atoms' spin on one Y, it has 6 O at 2.35 Å, 6 Y at 2.86 Å and 2 S at 3.21 Å. At a charge of 0, with one unpaired electron and 42% of the atoms' spin on one Y, it has 6 O at 2.34 Å, 4 Y at 2.84 Å and 2 S at 3.23 Å. At a charge of −1, it has 6 O at 2.33 Å and 1 Y at 2.84 Å.", "That near the conduction-band bottom, and at so high a charge, (−1/−2) may not lie in the gap at all, given the error of the correction for the cell's size.", "The charge −1 is stable by only 0.01 eV, which is within this method's error, so it may not be stable at all. HSE06 often makes so wide a gap too narrow, by a few tenths of an eV or, in the widest, by over 2 eV, so levels may lie further from one edge or both than is given, and one just inside the true gap may be missed."], "on_the_method": {"known_error": "This sort of defect wasn't checked systematically, but donors' levels deeper than 0.1 eV were 0.3 eV from measured ones on average, and anion vacancies' 0.5 eV."}}, "run_times": {"this_property": ["Our DFT code, r²SCAN single point (5 atoms, 144 k-points): 5 s on 4 vCPUs (Intel Xeon).", "Our DFT code, HSE06 single point with band energies (5 atoms, 75 k-points, bands at 3 k-points): 10 s on 16 vCPUs (AMD EPYC).", "Our DFT code, r²SCAN single point with band energies (5 atoms, 288 k-points, bands at 4 k-points): 6 s on 4 vCPUs (AMD EPYC).", "Our DFT code, r²SCAN DFPT Γ-point phonons, permittivity and Born charges with their ground state (5 atoms, 144 k-points, further k-points of its own for the field's response): 19 s on 4 vCPUs (AMD EPYC).", "pydefect, finite-size charge corrections, 30 runs: 2 to 3 s each on 4 vCPUs, summing to 64 s.", "Its runs, timed or not, include those on the perfect crystal, and the semilocal search for the defect's structures."]}}